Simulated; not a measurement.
{"material": "amorphous SiO₂/largely crystalline HfO₂ with an oxide layer of 50% Al and 50% Zr", "family": "dipole layers between amorphous silica and largely crystalline hafnia", "design": {"dopant": "Al", "codopant": "Zr", "share": 50}, "added_cations_1e14_per_cm2": {"Al": 3.63, "Zr": 3.63}, "method": "Learned potentials made this structure. NEP89 quenched the two films, and PET-MAD relaxed them, and then, with every mass set to 25 u, melted the middle of the stack at 5000 K, held it at 3200 K for 4.5 ps, cooled it to 1400 K in 9 ps and then to 100 K, and relaxed it. r²SCAN at 500 eV (PAW, Γ point, dipole correction) then relaxed it for up to 12 steps, towards 0.12 eV/Å. Atoms tagged 0 stayed where the potentials put them, and those tagged 2 moved as one body. The undoped stacks' and crystalline oxides' values were calculated beforehand in the DFT code, with the same PAW files. A threshold shift is the vacuum step of a blank, which is the same stack with a layer of HfO₂, less this stack's.", "check_against_measurements": "This method missed its check: for six elements, differences between mean shifts were 0.32 V off, where 0.25 was allowed and predicting no change gives 0.44. That supports a large change's direction, and not its size. The other quantities are unchecked. Measured with Al alone, in other stacks: +40 mV for each 10¹⁴/cm² (Suarez-Segovia et al., IEEE Electron Device Letters), and +0.12 V for 0.56 nm of its oxide (Zheng et al., IEEE Transactions on Electron Devices, 2022). No measured shift was compared for Zr.", "limits": "There is no silicon channel, gate metal or fixed charge, and the layer was put at the interface by hand. The potentials have no explicit long-range electrostatics. PET-MAD's energies favour large dipoles more than r²SCAN's do, so it probably exaggerates differences between layers. The slab's free faces can set its gap. The melt's height is fixed by an assumed volume for each oxide, which the added thickness mostly repeats.", "note": "This is one small glass. Its step scatters from glass to glass by 0.6 to 1.2 V, depending on the layer, so only the mean of many is a prediction. A state's shares are as the DFT code divides it among the atoms, and another division would give other shares.", "zero_of_the_shifts": "The blank only adds HfO₂ to HfO₂, which should shift nothing, yet its vacuum step lies 0.26 ± 0.05 V from that of the stack with no layer, for an unknown cause. So the zero of these shifts is unsure by about that much, and those from the blank were mostly more negative than the measured ones.", "threshold_shift_of_all_cells_V": {"mean": 0.092, "standard_error": 0.076, "cells": 128, "mean_from_the_stack_with_no_layer": 0.357}, "r2SCAN": {"vacuum_step_hafnia_less_silica_eV": -1.735, "slab_gap_eV": 4.307, "highest_filled_state_shares": {"O": 0.94, "Si": 0.01, "Hf": 0.03, "Al": 0.0, "Zr": 0.02}, "lowest_empty_state_shares": {"O": 0.42, "Si": 0.0, "Hf": 0.57, "Al": 0.0, "Zr": 0.0}, "threshold_shift_V": 0.216, "largest_force_left_eV_per_angstrom": 0.089, "dopants": {"Al": {"effective_coordination_number": 3.89, "oxygen_bond_angstrom": 1.768, "share_of_its_oxygens_on_Si": 0.31, "share_of_its_oxygens_on_Hf": 0.62}, "Zr": {"effective_coordination_number": 4.55, "oxygen_bond_angstrom": 2.032, "share_of_its_oxygens_on_Si": 0.27, "share_of_its_oxygens_on_Hf": 0.47}}, "Si_O_Si_bridges": 42, "oxygens_on_one_Si": 12, "O_O_bonds": 0}, "structure_from_the_learned_potentials": {"cell_angstrom": [10.5, 10.5, 29.0], "elements": "O Si O Si O O O Si O O Si Si O O Si Si O Si O Si O O O O O O Si O O Si Si O Si O O O O O O O O O Si O Si Si Si Si O O O O O O O O Si Si O O O O Si Si O O Si O O O O Si O O Hf O Hf O O O O O O O Hf Hf O Hf O O O O O O O O O O O Hf O Hf O O O Hf Hf O Hf O Hf O O O O Hf O O O O O Hf Hf Hf O Hf O Hf O O O O O Hf Hf O Hf Hf Hf O Hf O Hf O Al O O O O Zr O O O Zr Al O O O Al Zr O Zr O O Al O", "tags": "1001101011100111000101100011100111001000000110010111100010001011001111101211211111111112221221112222222121112221222121212221111122212112222111221111111111111111111111", "positions_angstrom": [[6.056, 1.066, 12.622], [8.084, 5.656, 6.593], [2.458, 1.23, 7.79], [2.672, 1.553, 10.887], [4.17, 6.151, 9.926], [4.621, 7.228, 5.498], [2.577, 2.837, 9.856], [8.967, 0.831, 7.178], [5.793, 6.322, 12.262], [5.998, 7.852, 10.207], [3.799, 2.112, 16.483], [7.81, 8.662, 6.795], [7.625, 8.585, 8.428], [8.922, 7.267, 10.666], [4.914, 7.04, 11.07], [6.573, 9.158, 9.536], [8.011, 5.58, 8.222], [2.859, 3.557, 5.76], [8.404, 7.239, 6.266], [10.224, 7.168, 11.688], [5.014, 1.647, 7.236], [7.401, 6.971, 14.386], [1.478, 0.622, 10.304], [6.356, 9.006, 6.163], [0.539, 3.223, 7.958], [4.599, 8.04, 7.962], [5.739, 0.921, 11.033], [8.639, 4.759, 10.47], [10.119, 5.705, 12.368], [5.016, 5.669, 5.912], [3.93, 6.607, 8.388], [6.852, 10.199, 10.766], [1.203, 7.393, 9.25], [10.184, 3.085, 11.572], [9.648, 1.973, 6.229], [4.716, 5.544, 7.49], [9.76, 10.091, 10.904], [10.43, 6.488, 8.946], [6.643, 5.344, 5.828], [5.637, 10.237, 8.752], [2.336, 6.854, 8.146], [2.965, 3.714, 7.372], [6.07, 1.26, 8.383], [2.286, 1.993, 12.391], [6.08, 7.305, 13.554], [10.417, 3.417, 6.439], [4.815, 8.59, 6.432], [9.731, 9.954, 12.509], [9.85, 0.458, 8.472], [2.722, 9.462, 13.95], [8.381, 3.972, 13.244], [6.455, 10.439, 14.986], [1.177, 7.28, 10.905], [3.967, 4.629, 5.165], [7.546, 1.38, 7.736], [0.984, 8.976, 9.037], [6.71, 10.279, 13.411], [3.644, 0.997, 6.647], [3.87, 9.921, 6.217], [9.304, 4.615, 6.208], [2.347, 4.54, 16.589], [1.226, 3.705, 5.457], [8.941, 6.039, 9.509], [9.258, 4.357, 11.922], [8.76, 9.914, 6.39], [3.258, 1.998, 5.401], [0.269, 10.303, 9.634], [8.333, 10.27, 13.21], [6.063, 2.014, 9.839], [10.194, 8.395, 12.797], [4.107, 0.79, 10.92], [2.073, 2.758, 8.324], [9.992, 5.943, 15.078], [3.217, 9.1, 22.013], [8.777, 3.749, 18.447], [3.57, 8.255, 17.796], [1.465, 7.986, 22.298], [10.427, 4.856, 19.328], [4.946, 3.199, 16.256], [4.825, 7.19, 14.579], [8.408, 0.112, 19.779], [8.374, 7.763, 20.162], [5.022, 2.5, 20.189], [6.508, 8.142, 18.152], [3.322, 1.442, 19.726], [1.326, 3.745, 18.24], [4.972, 0.058, 19.436], [10.216, 0.072, 23.401], [8.464, 4.17, 23.827], [4.963, 4.17, 23.835], [1.896, 0.012, 19.36], [8.467, 1.364, 23.776], [1.467, 9.424, 23.825], [4.78, 7.354, 20.16], [7.726, 4.726, 16.436], [1.025, 7.107, 17.819], [10.214, 9.1, 22.012], [8.464, 9.422, 23.827], [4.964, 6.613, 23.778], [3.216, 5.32, 23.403], [10.212, 1.323, 21.816], [3.217, 0.069, 23.404], [1.462, 6.614, 23.77], [5.294, 5.632, 17.682], [1.461, 1.366, 23.774], [10.399, 0.776, 19.784], [10.301, 6.824, 19.459], [10.302, 9.3, 18.872], [6.715, 0.07, 23.403], [3.218, 3.85, 22.012], [8.463, 2.734, 22.301], [8.426, 2.607, 20.181], [6.711, 3.851, 22.014], [3.217, 1.323, 21.821], [4.966, 9.421, 23.83], [1.604, 8.994, 17.927], [6.71, 6.574, 21.821], [1.617, 7.68, 20.192], [6.712, 9.102, 22.011], [4.256, 0.567, 16.767], [10.215, 6.572, 21.817], [8.464, 7.985, 22.301], [6.714, 5.319, 23.405], [1.755, 0.377, 14.695], [7.626, 5.085, 19.341], [8.328, 9.092, 18.384], [8.63, 9.139, 16.313], [5.127, 9.624, 17.745], [1.468, 4.172, 23.827], [3.216, 6.573, 21.82], [4.968, 1.364, 23.779], [7.016, 0.166, 17.673], [8.466, 6.611, 23.771], [3.38, 6.197, 17.178], [6.622, 6.68, 19.581], [10.216, 3.848, 22.012], [4.965, 7.983, 22.302], [1.467, 2.734, 22.3], [10.216, 5.32, 23.4], [2.766, 5.402, 18.985], [6.773, 1.472, 19.585], [8.575, 1.769, 15.671], [4.964, 2.733, 22.304], [6.714, 1.325, 21.819], [6.118, 4.156, 17.119], [2.379, 6.892, 15.564], [0.433, 3.286, 14.263], [1.612, 2.562, 20.159], [10.311, 2.138, 18.411], [1.334, 5.148, 14.883], [2.982, 2.42, 17.932], [3.8, 7.9, 11.814], [6.92, 2.852, 18.097], [9.013, 3.577, 15.126], [0.636, 2.362, 12.764], [2.752, 1.972, 15.275], [10.253, 3.999, 16.887], [1.177, 10.024, 16.332], [7.798, 0.252, 16.011], [3.083, 7.521, 13.647], [8.918, 7.045, 17.91], [8.598, 6.946, 15.921], [0.225, 0.582, 13.255], [2.231, 5.721, 13.295], [3.125, 6.712, 20.085], [6.15, 8.827, 12.978]]}, "structure_after_r2SCAN": {"cell_angstrom": [10.5, 10.5, 29.0], "elements": "O Si O Si O O O Si O O Si Si O O Si Si O Si O Si O O O O O O Si O O Si Si O Si O O O O O O O O O Si O Si Si Si Si O O O O O O O O Si Si O O O O Si Si O O Si O O O O Si O O Hf O Hf O O O O O O O Hf Hf O Hf O O O O O O O O O O O Hf O Hf O O O Hf Hf O Hf O Hf O O O O Hf O O O O O Hf Hf Hf O Hf O Hf O O O O O Hf Hf O Hf Hf Hf O Hf O Hf O Al O O O O Zr O O O Zr Al O O O Al Zr O Zr O O Al O", "tags": "1001101011100111000101100011100111001000000110010111100010001011001111101211211111111112221221112222222121112221222121212221111122212112222111221111111111111111111111", "positions_angstrom": [[6.026, 1.016, 12.63], [8.084, 5.656, 6.593], [2.458, 1.23, 7.79], [2.682, 1.54, 10.874], [4.19, 6.136, 9.92], [4.621, 7.228, 5.498], [2.579, 2.835, 9.859], [8.967, 0.831, 7.178], [5.9, 6.289, 12.23], [6.016, 7.837, 10.192], [3.941, 2.111, 16.494], [7.81, 8.662, 6.795], [7.625, 8.585, 8.428], [8.922, 7.259, 10.666], [4.972, 6.991, 11.065], [6.573, 9.153, 9.53], [8.011, 5.58, 8.222], [2.859, 3.557, 5.76], [8.404, 7.239, 6.266], [10.228, 7.169, 11.681], [5.014, 1.647, 7.236], [7.474, 6.922, 14.399], [1.48, 0.627, 10.29], [6.356, 9.006, 6.163], [0.539, 3.223, 7.958], [4.599, 8.04, 7.962], [5.735, 0.896, 11.032], [8.662, 4.746, 10.467], [10.141, 5.707, 12.359], [5.016, 5.669, 5.912], [3.93, 6.607, 8.388], [6.853, 10.18, 10.77], [1.204, 7.394, 9.248], [10.238, 3.087, 11.56], [9.648, 1.973, 6.229], [4.716, 5.544, 7.49], [9.777, 10.094, 10.907], [10.43, 6.488, 8.946], [6.643, 5.344, 5.828], [5.637, 10.237, 8.752], [2.336, 6.854, 8.146], [2.965, 3.714, 7.372], [6.07, 1.26, 8.383], [2.312, 1.948, 12.397], [6.156, 7.248, 13.546], [10.417, 3.417, 6.439], [4.815, 8.59, 6.432], [9.752, 9.956, 12.51], [9.85, 0.458, 8.472], [2.801, 9.474, 13.929], [8.447, 3.952, 13.245], [6.507, 10.43, 15.0], [1.181, 7.292, 10.904], [3.967, 4.629, 5.165], [7.546, 1.38, 7.736], [0.984, 8.976, 9.037], [6.734, 10.258, 13.418], [3.644, 0.997, 6.647], [3.87, 9.921, 6.217], [9.304, 4.615, 6.208], [2.49, 4.542, 16.603], [1.226, 3.705, 5.457], [8.944, 6.033, 9.508], [9.304, 4.352, 11.913], [8.76, 9.914, 6.39], [3.258, 1.998, 5.401], [0.271, 10.304, 9.628], [8.355, 10.312, 13.193], [6.068, 2.001, 9.85], [10.184, 8.391, 12.796], [4.106, 0.764, 10.892], [2.073, 2.758, 8.324], [10.091, 5.919, 15.09], [3.368, 9.122, 22.016], [8.925, 3.773, 18.453], [3.697, 8.268, 17.799], [1.616, 8.008, 22.301], [10.583, 4.879, 19.308], [5.106, 3.177, 16.255], [4.885, 7.101, 14.545], [8.549, 0.136, 19.783], [8.527, 7.799, 20.16], [5.169, 2.527, 20.194], [6.655, 8.168, 18.183], [3.471, 1.461, 19.733], [1.465, 3.749, 18.239], [5.108, 0.073, 19.479], [10.367, 0.094, 23.404], [8.615, 4.192, 23.83], [5.114, 4.192, 23.837], [2.042, 0.045, 19.339], [8.618, 1.386, 23.779], [1.618, 9.446, 23.828], [4.932, 7.391, 20.165], [7.855, 4.74, 16.449], [1.16, 7.149, 17.822], [10.366, 9.122, 22.015], [8.615, 9.444, 23.83], [5.116, 6.635, 23.78], [3.368, 5.342, 23.406], [10.363, 1.345, 21.819], [3.368, 0.091, 23.407], [1.613, 6.636, 23.773], [5.426, 5.64, 17.672], [1.612, 1.388, 23.776], [10.541, 0.799, 19.786], [10.444, 6.842, 19.449], [10.445, 9.346, 18.845], [6.866, 0.092, 23.406], [3.369, 3.872, 22.015], [8.614, 2.756, 22.304], [8.586, 2.622, 20.18], [6.862, 3.873, 22.016], [3.368, 1.345, 21.824], [5.117, 9.443, 23.833], [1.735, 9.041, 17.895], [6.861, 6.596, 21.824], [1.757, 7.706, 20.202], [6.864, 9.124, 22.014], [4.38, 0.57, 16.823], [10.366, 6.594, 21.82], [8.615, 8.007, 22.304], [6.865, 5.341, 23.408], [1.87, 0.423, 14.643], [7.809, 5.122, 19.372], [8.475, 9.126, 18.374], [8.716, 9.159, 16.293], [5.256, 9.629, 17.796], [1.619, 4.194, 23.83], [3.367, 6.595, 21.822], [5.12, 1.386, 23.782], [7.135, 0.195, 17.686], [8.618, 6.633, 23.774], [3.499, 6.214, 17.179], [6.785, 6.702, 19.6], [10.367, 3.87, 22.015], [5.116, 8.005, 22.305], [1.618, 2.756, 22.302], [10.367, 5.342, 23.403], [2.912, 5.448, 18.993], [6.919, 1.496, 19.593], [8.646, 1.776, 15.674], [5.115, 2.755, 22.307], [6.865, 1.347, 21.822], [6.248, 4.163, 17.117], [2.455, 6.879, 15.571], [0.507, 3.244, 14.269], [1.76, 2.584, 20.164], [10.461, 2.154, 18.415], [1.431, 5.106, 14.909], [3.137, 2.446, 17.943], [3.874, 7.837, 11.851], [7.058, 2.891, 18.124], [9.094, 3.577, 15.121], [0.661, 2.34, 12.754], [2.895, 1.986, 15.284], [10.388, 3.99, 16.871], [1.322, 10.064, 16.289], [7.868, 0.256, 15.998], [3.124, 7.505, 13.667], [9.06, 7.077, 17.899], [8.706, 6.949, 15.916], [0.266, 0.562, 13.252], [2.265, 5.705, 13.303], [3.274, 6.76, 20.086], [6.227, 8.784, 13.011]]}, "run_times": ["melt and quench of 2 cells with the learned potential PET-MAD, 64 runs (166 atoms): 2,160 to 4,729 s each on 4 vCPUs (Intel Xeon).", "r²SCAN relaxation, 128 runs (166 atoms): 83 to 837 s each on 16 vCPUs (AMD EPYC, Intel Xeon).", "HSE06 single point, 4 runs (166 atoms): 379 to 714 s each on 16 vCPUs (AMD EPYC, Intel Xeon)."]}